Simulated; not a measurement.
{"material": "amorphous Si₅₂Al₃₅B₁₃ oxide", "nominal_atomic_percent": {"Al": 12.68, "B": 4.71, "O": 63.77, "Si": 18.84}, "how_its_cells_were_made": "The learned potential PET-MAD-S 1.6 cooled 6 melts of about 101 atoms (starting temperature 4300 to 4500 K) at 120 K/ps, with its pressure corrected to DFT's, to 45% of their starting temperature, and then to 300 K in a few ps. VASP, in r²SCAN+rVV10 without spin, then relaxed each glass's atoms and volume at 0 K. Springs kept the hot anions from pairing. So fast a quench leaves more disorder than a real glass has, and the composition may really crystallise or unmix.", "cell": "Number 5 of 6. One cell's values scatter about the glass's.", "atoms_in_the_cell": {"Al": 13, "B": 5, "O": 65, "Si": 19}, "structure": {"method": "A learned potential's quench, last relaxed in r²SCAN+rVV10 by our DFT code.", "cubic_cell_side_angstrom": 11.225, "positions_angstrom": {"Al": [[9.48, 3.12, 4.23], [6.52, 4.8, 7.52], [10.61, 0.75, 2.42], [2.02, 3.49, 5.65], [7.85, 7.72, 7.45], [8.24, 4.57, 2.27], [5.79, 1.08, 0.56], [0.67, 0.41, 8.5], [5.57, 8.24, 5.92], [8.73, 5.09, 9.0], [9.78, 9.27, 2.05], [7.1, 7.12, 2.41], [10.1, 0.95, 5.72]], "B": [[8.39, 7.74, 4.74], [3.56, 11.19, 8.12], [2.82, 0.64, 6.11], [1.66, 2.37, 3.18], [7.77, 0.12, 2.4]], "O": [[3.94, 0.58, 6.94], [7.21, 4.07, 9.11], [9.63, 7.36, 5.19], [7.16, 2.05, 7.79], [5.34, 9.63, 4.95], [1.03, 1.34, 2.71], [0.1, 0.4, 10.11], [9.01, 8.44, 0.75], [2.37, 0.29, 8.64], [9.18, 8.62, 8.02], [8.04, 3.55, 0.91], [10.04, 1.87, 1.21], [10.69, 6.41, 0.8], [7.56, 0.96, 1.25], [9.95, 1.49, 3.97], [0.31, 9.91, 7.66], [6.75, 4.5, 5.83], [6.39, 0.7, 5.71], [6.76, 11.13, 3.24], [10.85, 8.45, 3.11], [4.37, 10.23, 8.71], [4.47, 0.78, 3.97], [5.24, 3.34, 3.97], [11.04, 1.55, 7.42], [2.25, 10.59, 5.94], [8.94, 6.35, 10.13], [0.82, 8.34, 5.5], [4.1, 8.45, 0.14], [4.39, 7.02, 5.98], [9.0, 10.79, 2.59], [7.38, 7.77, 5.7], [8.77, 0.28, 6.56], [6.76, 5.51, 3.26], [8.11, 8.06, 3.47], [6.2, 8.18, 1.48], [0.51, 6.14, 4.06], [7.85, 3.41, 3.69], [7.83, 6.02, 7.76], [8.24, 6.15, 1.45], [6.32, 9.06, 10.14], [10.88, 9.1, 10.1], [3.26, 4.64, 5.7], [2.48, 6.1, 7.72], [6.16, 8.44, 7.65], [1.9, 7.34, 0.84], [10.94, 10.46, 1.28], [5.38, 10.66, 0.72], [8.53, 1.96, 10.16], [4.89, 5.16, 7.79], [6.88, 10.81, 8.19], [1.27, 5.64, 10.18], [2.94, 2.73, 3.09], [0.98, 3.51, 3.96], [9.99, 4.43, 3.06], [1.18, 4.91, 1.71], [9.94, 3.99, 8.43], [2.27, 1.76, 5.64], [0.18, 7.24, 8.31], [9.72, 2.96, 5.95], [2.35, 7.95, 9.53], [0.8, 3.92, 6.79], [5.96, 1.84, 10.23], [1.88, 9.89, 0.01], [10.98, 10.76, 5.22], [5.03, 2.1, 1.67]], "Si": [[8.65, 2.11, 0.55], [0.81, 9.88, 6.0], [0.34, 10.32, 11.0], [10.69, 8.68, 8.54], [6.52, 4.22, 4.3], [0.39, 4.84, 3.12], [7.31, 0.63, 7.03], [2.56, 8.44, 11.06], [5.72, 11.11, 4.5], [4.46, 2.19, 3.14], [11.08, 7.6, 4.42], [3.77, 5.74, 6.77], [9.23, 6.91, 0.36], [5.54, 9.12, 0.37], [5.88, 9.68, 8.72], [7.16, 2.43, 9.37], [1.59, 6.66, 8.91], [1.0, 6.05, 0.52], [10.7, 3.2, 7.27]]}}, "density": {"method": "The volume that VASP's r²SCAN+rVV10 gave after the learned potential's quench.", "known_error": "It was 4% from the measured density (root mean square) in 45 oxide glasses and dense films.", "g_per_cm3": 2.32}, "thermal_conductivity": {"method": "Calculated by the harmonic theory of Allen and Feldman, in r²SCAN+rVV10 without spin, by our plane-wave PAW DFT code. That relaxed the cell's atoms again at its volume, to 0.003 eV/Å, and found its force constants by perturbation theory, at 500 eV and Γ. They were interpolated to 4×4×4 wavevectors, with the long-ranged forces of the Born charges. A mode's diffusivity sums its couplings to the others by the heat flux, and we gave that sum's delta function a Gaussian's standard deviation of 1.5 meV, which is four spacings of the lower half of the modes. The modes have Bose–Einstein statistics, and the structure is frozen at every temperature. Anharmonicity, the long free paths of sound waves, any electrons' heat and a film's interfaces are left out.", "known_error": "It usually reads low, and it failed its check on films. For about 55 bulk oxide glasses at room temperature, it gave a median 0.8 of the measured value, and 0.65 to 1.1 for eight in ten. About a quarter of those were measured as diffusivities, which we multiplied by our own heat capacities. For 19 oxide and nitride films the median was 0.8 too, but that range was 0.5 to 1.6, and it predicted the changes between one laboratory's films no better than assuming none. In–Zn and In–Ga–Zn oxides read 0.45 to 0.75, and no oxide of Hf or Zr could be checked. Other temperatures are nearly unchecked, and the cold values can be much lower still, as Si₃N₄'s was at 100 K.", "at_300_k_w_per_m_k": 0.89, "along_x_y_and_z_at_300_k_w_per_m_k": [0.869, 0.885, 0.915], "by_temperature_w_per_m_k": {"100 K": 0.426, "150 K": 0.602, "200 K": 0.729, "250 K": 0.821, "300 K": 0.89, "400 K": 0.983, "500 K": 1.04, "600 K": 1.08}}, "dielectric_response": {"method": "Perturbation theory in r²SCAN+rVV10 by our DFT code, on a shifted 2×2×2 mesh, with the ions' part from the harmonic modes at Γ. One soft mode can dominate that part in a cell.", "known_error": "These weren't themselves checked against measurements. In 356 oxide cells both constants were a median 2% above those of a method in VASP, whose static constant erred by about 25% against measured oxides. That one was 1.6 to 1.8 times too high for five of nine films with much La or Zr, and only 0.4 to 0.6 of the four highest measured constants, those of Nb₂O₅, SrTa₂O₆, LaLuO₃ and a bismuth borate.", "electronic_dielectric_constant": 2.26, "static_dielectric_constant": 4.56, "mean_born_charges_e": {"Al": 2.69, "B": 2.21, "O": -1.64, "Si": 3.18}}, "run_times": ["r²SCAN+rVV10 relaxation, perturbation theory with a field and Allen–Feldman sums in our DFT code (102 atoms): 415 s on 16 vCPUs (AMD EPYC)."]}